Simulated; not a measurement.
{"formula": "AgCuIn2S4", "space_group": "I-42m", "property": "Seebeck coefficient against doping and temperature", "of": {"carriers": "holes"}, "method": {"name": "Boltzmann equation at a constant relaxation time, on r²SCAN's bands with spin–orbit coupling", "program": "The DFT code and BoltzTraP2 26.3.1", "known_error": "In our tests on 18 doped crystals with gaps under 1 eV in r²SCAN, it missed 76 measured coefficients by 24 μV/K in the median, and nine in ten by under 100."}, "notes": ["BoltzTraP2 interpolated the bands from 122 k-points that symmetry leaves distinct, and misses further points near the edges by about 2 meV.", "The undoped values hang on the gap, and the coefficient above all on the assumption that electrons and holes have the same relaxation time. At 300 K they hold only for a perfect crystal, since a real one's defects can outnumber so few carriers.", "Each mass is that of one parabolic band with as many holes and the same conductivity or Seebeck coefficient. Those are of the holes alone, and count the undoped crystal's own among them.", "The values without an axis are for grains of all orientations side by side.", "While one sign of carrier conducts, the coefficient depends on how the relaxation time changes with energy, and not on its length. The second set of values has scattering in proportion to the density of states, which in doped crystals missed measurements by more, nearly always falling short, and sometimes had the wrong sign.", "Doping only moves the Fermi level in the static crystal's bands, which is crude at 10²¹ per cm³. Phonon drag and polarons are left out, and whether the crystal can be so doped or so heated isn't calculated.", "The remaining notes are on the crystal's structure and ground state.", "r²SCAN puts Cu's and Ag's filled d levels too high, so such a compound's gap is typically 0.6 to 1.1 eV too narrow, and can close."], "caution": "Some of these results are doubtful; see the notes after them.", "values": {"net_doping_per_cm3": [1e+18, 1e+19, 1e+20, 1e+21], "seebeck_coefficient_microvolt_per_K": {"300 K": [556, 366, 192, 75], "600 K": [-117, 388, 294, 134], "900 K": [-125, -6, 325, 175]}, "seebeck_coefficient_with_scattering_by_density_of_states_microvolt_per_K": {"300 K": [272, 238, 107, 30], "600 K": [-248, -308, 129, 61], "900 K": [-145, -185, -208, 69]}, "seebeck_coefficient_by_axis_microvolt_per_K": {"a": {"300 K": [553, 363, 189, 73], "600 K": [-112, 388, 292, 135], "900 K": [-120, 1, 327, 177]}, "c": {"300 K": [565, 374, 197, 78], "600 K": [-129, 386, 299, 132], "900 K": [-134, -21, 321, 169]}}, "conductivity_over_relaxation_time_1e18_per_ohm_m_s": {"300 K": [0.028, 0.27, 2.6, 23], "600 K": [0.19, 0.27, 2.4, 21], "900 K": [1.1, 0.81, 2.1, 18]}, "conductivity_over_relaxation_time_by_axis_1e18_per_ohm_m_s": {"a": {"300 K": [0.03, 0.3, 2.9, 24], "600 K": [0.2, 0.29, 2.5, 22], "900 K": [1.1, 0.84, 2.2, 19]}, "c": {"300 K": [0.022, 0.22, 2.2, 21], "600 K": [0.17, 0.23, 2.0, 19], "900 K": [0.99, 0.73, 1.8, 16]}}, "undoped_seebeck_coefficient_microvolt_per_K": {"300 K": -393, "600 K": -190, "900 K": -132}, "undoped_seebeck_coefficient_with_scattering_by_density_of_states_microvolt_per_K": {"300 K": -467, "600 K": -216, "900 K": -140}, "undoped_seebeck_coefficient_by_axis_microvolt_per_K": {"a": {"300 K": -387, "600 K": -187, "900 K": -128}, "c": {"300 K": -407, "600 K": -198, "900 K": -141}}, "undoped_conductivity_over_relaxation_time_1e18_per_ohm_m_s": {"300 K": 0.0051, "600 K": 0.25, "900 K": 1.1}, "undoped_conductivity_over_relaxation_time_by_axis_1e18_per_ohm_m_s": {"a": {"300 K": 0.0054, "600 K": 0.26, "900 K": 1.2}, "c": {"300 K": 0.0045, "600 K": 0.23, "900 K": 1.0}}, "undoped_carriers_of_each_sign_per_cm3": {"300 K": 1.8e+16, "600 K": 1.1e+18, "900 K": 6.1e+18}, "fermi_level_below_the_valence_band_top_eV": {"300 K": [-0.09, -0.03, 0.05, 0.18], "600 K": [-0.23, -0.14, -0.01, 0.16], "900 K": [-0.31, -0.26, -0.1, 0.11]}, "conductivity_mass_in_electron_masses": {"300 K": [1.0, 1.0, 1.1, 1.2], "600 K": [1.2, 1.2, 1.2, 1.4], "900 K": [1.4, 1.4, 1.4, 1.6]}, "seebeck_mass_in_electron_masses": {"300 K": [1.7, 1.7, 1.9, 2.6], "600 K": [2.2, 2.2, 2.3, 2.6], "900 K": [2.4, 2.4, 2.5, 2.6]}, "highest_power_factor_over_relaxation_time_1e10_W_per_m_K2_s": {"300 K": 13, "600 K": 37, "900 K": 55}, "doping_at_that_power_factor_per_cm3": {"300 K": 8e+20, "600 K": 1e+21, "900 K": 1e+21}, "seebeck_coefficient_at_that_power_factor_microvolt_per_K": {"300 K": 81, "600 K": 134, "900 K": 175}, "with_a_coefficient_of_at_least_100_microvolt_per_K": {"highest_power_factor_over_relaxation_time_1e10_W_per_m_K2_s": {"300 K": 12}, "doping_at_that_power_factor_per_cm3": {"300 K": 5e+20}, "seebeck_coefficient_at_that_power_factor_microvolt_per_K": {"300 K": 101}}, "gap_of_these_bands_eV": 0.29}, "structure": {"cell": {"a": 5.681, "c": 11.296}, "sites": [["Ag", "2a", 0, 0, 0], ["Cu", "2b", 0, 0, 0.5], ["In", "4d", 0, 0.5, 0.25], ["S", "8i", 0.2316, 0.2316, 0.3803]], "relaxed_in": "r²SCAN", "starting_structure": "a calculated one from the Alexandria database"}, "ground_state": {"method": "r²SCAN", "program": "dft", "energy_above_hull_meV_per_atom": 6, "magnetic_order": "none"}, "notes_on_the_results": {"notes": ["The undoped crystal's own electrons and holes change the coefficient by 10 μV/K or more up to 10¹⁹ per cm³ at 600 K and up to 10²⁰ at 900 K, and the second set's often at heavier doping and lower temperature too. Those values, of which some even have their sign reversed, hang on the gap, and on giving electrons and holes the same relaxation time. r²SCAN usually makes a gap too narrow. HSE06 gives these bands a gap of 1.09 eV.", "The bands have a gap of 0.29 eV, against a gap of 0.31 eV without spin–orbit coupling.", "Within 0.3 eV of their top, the valence bands have maxima at Γ (one valley), at Γ (one valley, 0.05 eV lower) and at Γ (one valley, 0.23 eV lower).", "The highest power factor is sought among the dopings of 10¹⁷ to 10²¹ per cm³ that give the coefficient the carriers' own sign, and leave the Fermi level within 0.5 eV of the gap. At 600 and 900 K it is still rising at one of those limits. At 300 K its coefficient is under 100 μV/K in size, so the carriers' own conduction of heat would leave a poor thermoelectric."]}, "run_times": {"this_property": ["r²SCAN+SOC single point with band energies, 4 runs (8 atoms, 5×5×5 k-mesh): from 9 s (bands at 12 k-points) to 13 s (bands at 70 k-points) on 16 vCPUs (AMD EPYC), summing to 47 s.", "BoltzTraP2, band interpolation and Boltzmann transport (8 atoms, 10 bands, 122 irreducible k-points): 8 s on 4 vCPUs (AMD EPYC).", "BoltzTraP2, band interpolation and search for valleys (8 atoms, 10 bands, 122 irreducible k-points): 9 s on 4 vCPUs (AMD EPYC).", "Together these used 14 vCPU-minutes."]}}